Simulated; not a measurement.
{"subject": "A step of wet etching: the Ge–Si bond of Ge(OSiH₃)(SiH₃)₂–SiH₃, attacked in water by peracetic acid, as an oxidant, with 3 further water molecules", "context": "The cluster is a free molecule that stands for one site of SiGe under its native oxide, with no lattice to hold it. The etchant is met in mixtures of HF, H₂O₂ and acetic acid. Clusters and etchants are crossed systematically, so this needn't be a workable etch, and one step's rate isn't a film's etch rate.", "cluster_smiles": "[SiH3][O][Ge:1]([SiH3])([SiH3])[SiH3:2]", "etchant_smiles": "[OH:3][O:4]C(C)=O", "numbered_atoms": "1 is the centre, 2 leaves it, and 3 or an atom like it attacks, and parts from 4. Protons on N, O, S and halogens are free to move, so the names are of the starting forms.", "total_charge": 0, "method": {"search": "A learned potential (OrbMol-v2), with a correction for the solvent that we fitted to DFT, searched at random for the complexes, intermediates and saddles, with protons passing directly or by way of the other molecules. It kept only paths on which the named etchant breaks the named bond, though a water may bind the centre too, and which leave the cluster's other bonds whole. So an attack by another of the molecules, on another bond or on a capping group may be faster. Most of that search ran on a quicker network that we taught to copy the potential, which then refined the lowest. All structures are closed shells, so no path by way of radicals, or of the solid's own electrons and holes, was searched.", "structures_and_vibrations": "B3LYP-D4 in PySCF, in a C-PCM continuum of water with SMD's radii (but at least 2 Å for metals), then converged the lowest candidates, followed each saddle downhill to both its ends by relaxations in short steps, and gave the vibrations, by differences of its forces. Its basis is def2-SVP on H to F, and def2-TZVP on heavier atoms without the main groups' f functions, with diffuse functions on N, chalcogens and halogens. Every structure, vibration and energy here is from DFT or beyond. ", "energies": "Final energies are single points by PySCF, in the def2-TZVPD basis with density fitting, in SMD's continuum of water at 25 °C, with SMD18's radii for Br and I and at least 2 Å for each metal. Elements past Kr have def2's scalar-relativistic core potentials, and there is no other relativity, no spin–orbit coupling and no counterpoise correction. The second continuum is C-PCM, with 1.2 times the van der Waals radii (1.32 Å for H, and at least 2.4 Å for metals) and no surface tensions. The values in a vacuum are on the same structures. There most ions with two or more negative charges don't bind their last electrons, which only the basis holds in. CCSD(T) is a composite estimate of its basis limit in a vacuum, with ωB97M-V's solvation energy added: Hartree–Fock in quadruple zeta, MP2's correlation extrapolated from triple and quadruple zeta (both by PySCF), and Psi4's DLPNO-CCSD(T) less its local MP2 in triple zeta, with its normal cut-offs, but for a tight one on pairs and looser ones on triples. The bases are jun-cc-pV(n+d)Z for H, B to F and Al to Cl, cc-pwCVnZ for the d block, and aug-cc-pwCVnZ less its highest diffuse shell for the heavier p block, with core potentials from Cu on. The d block's outer cores and the heavier p block's d shells are correlated, and other cores are frozen. On 14 small reactions of ours, the local approximation was 0.014 eV (0.6% of their mean size) from canonical CCSD(T) on average, and at most 0.04 eV (3%), and bound every complex a little too weakly.", "charges_and_bond_orders": "Charges, Wiberg's bond orders (both in intrinsic atomic orbitals) and frontier levels are ωB97M-V's in SMD. Atoms are numbered by their lines in that point's own structure, and angles are in degrees.", "free_energies": "A free energy adds to each method's energy the zero-point and thermal terms of a rigid rotor and harmonic oscillator, with Grimme's free-rotor entropy for soft modes, at 1 mol/L. Each state is the lowest arrangement that was found for it, with no symmetry number or entropy of conformers, so values are for one bond. Changes of conformer and of hydrogen bonds, the moves of protons away from an intermediate's centre or within the reactants' and products' complexes, and a metal's uptake of water are all taken to be fast.", "barriers_and_rates": "The barrier is the largest rise in free energy along the path, from the separate reactants, their complex, or any intermediate that is reached before that rise's top. B3LYP-D4, with estimated thermal terms, judges which minima off the path are so reached. But where such a minimum seemed deep enough to raise the barrier, and its way in lay within about 30 kJ/mol of that top, ωB97M-V at 25 °C settles it for all methods. Every method's barrier is along the path that is lowest by ωB97M-V, which needn't be its own lowest. Rates are Eyring's, with no tunnelling or recrossing. The continuum is that of pure water at 25 °C at every temperature, which is a rough stand-in for a hot or concentrated bath, and its own entropy is counted in the energy. Bringing molecules together costs a gas's entropy here, so a barrier from the separate reactants probably grows too fast with temperature, by roughly 15 kJ/mol in 100 K, and these rates give no reliable activation energy."}, "known_errors": "These calculations missed their check against measurements, in every method. On 31 measured rates of molecules in water, ωB97M-V's barriers are 13 kJ/mol (17%) off on average, which is over a hundredfold in rate. It orders 49 of 53 clearly different pairs of molecules' rates rightly, but its differences are about as far off as the measured ones are large. Against 19 etch rates of Si, Ge and their compounds, each taken as one site's barrier, it's 27 kJ/mol (30%) off, and orders only 16 of 21 clear pairs rightly, so it doesn't predict selectivities. Its 22 activation energies are 30 kJ/mol (51%) too low on average. No molecule tested an oxidation, fluoride's attack on Si, or any bond of Si or Ge but Si–O, and nothing tested HfO₂, ZrO₂, a low-k film or any III–V compound but AlN. For bonds of Ge, ωB97M-V rightly makes SiGe slower than Si in TMAH, but with a barrier 40 kJ/mol (46%) too high. That of Ge in H₂O₂ is 57 (83%) too high, which wrongly makes it slower than Si there, though it really etches far faster. In our oxidations by peroxides, ωB97M-V is on average 14 kJ/mol (about 12% of the barrier) above CCSD(T) at 100 highest saddles whose O–O is over 1.7 Å, by up to 49, but on average level with it at 292 shorter ones. So a barrier with a long O–O is probably too high, and its choice between two mechanisms with unlike O–O lengths is unreliable. The products' complex is the lowest oxidised form that was found, which may lie further steps beyond the last saddle. In our own tests, three new searches in place of the one, with an earlier and less thorough way of following them up, moved 102 barriers by 4 kJ/mol (6%) on average, 13 of them by over 10, and by at most 26. Converging and vibrating the structures again in a triple-zeta basis on every atom moved 21 smaller cases' barriers by 1.2 kJ/mol (1.4%) on average, and by at most 4. The forces leave out the grid's response. Adding it, on a finer grid, moved 34 structures' free energies by 0.3 kJ/mol on average (0.4% of a typical barrier), and by at most 3.", "separate_reactants": {"about": "The zero of every level is the cluster alone at 1 mol/L, and the etchant together with its waters at 1 mol/L, each in the continuum.", "cluster": {"centre": "Ge3", "centre's_charge": 0.31, "centre's_neighbours": [{"atoms": "Ge3–Si6", "group": "SiH₃, which leaves", "length_ang": 2.404, "bond_order": 0.96, "charge": 0.43}, {"atoms": "Ge3–O2", "group": "O(Si)", "length_ang": 1.848, "bond_order": 0.69, "charge": -0.98, "hydrogen_bonds_accepted": 0, "angle_from_the_leaving_atom": 106}, {"atoms": "Ge3–Si4", "group": "SiH₃", "length_ang": 2.397, "bond_order": 0.97, "charge": 0.45, "angle_from_the_leaving_atom": 114}, {"atoms": "Ge3–Si5", "group": "SiH₃", "length_ang": 2.403, "bond_order": 0.96, "charge": 0.43, "angle_from_the_leaving_atom": 114}], "highest_filled_eV": -9.372, "lowest_empty_eV": 0.672}, "etchant_with_its_waters": {"molecules": "C₂H₄O₃ + 3 H₂O", "highest_filled_eV": -11.032}}, "mechanism": "oxidation in several steps", "lowest_path_found": [{"point": "the reactants' complex", "molecules": "GeSi₄H₁₂O + C₂H₄O₃ + 3 H₂O", "free_energy_at_25_C_kJ_per_mol": {"ωB97M-V": 19.0, "PBE0-D3(BJ)": 18.6, "r²SCAN-D4": 19.9, "LC-ωPBE-D3(BJ)": 17.4, "ωB97M-V in C-PCM": 27.0}, "energy_without_thermal_terms_by_ωB97M-V_kJ_per_mol": -41.9, "centre": "Ge3", "centre's_charge": 0.29, "centre's_neighbours": [{"atoms": "Ge3–Si6", "group": "SiH₃, which leaves", "length_ang": 2.401, "bond_order": 0.97, "charge": 0.45}, {"atoms": "Ge3–O2", "group": "O(Si)", "length_ang": 1.861, "bond_order": 0.67, "charge": -0.95, "hydrogen_bonds_accepted": 1, "angle_from_the_leaving_atom": 106}, {"atoms": "Ge3–Si4", "group": "SiH₃", "length_ang": 2.402, "bond_order": 0.96, "charge": 0.44, "angle_from_the_leaving_atom": 113}, {"atoms": "Ge3–Si5", "group": "SiH₃", "length_ang": 2.406, "bond_order": 0.96, "charge": 0.43, "angle_from_the_leaving_atom": 114}]}, {"point": "saddle 1", "what": "Between the two ends of its descents, Si6–O7 forms and H27 moves from O7 to O14.", "unstable_mode_per_cm": "110i", "that_mode_mostly_changes": ["O7–H27"], "free_energy_at_25_C_kJ_per_mol": {"ωB97M-V": 81.6, "PBE0-D3(BJ)": 78.4, "r²SCAN-D4": 71.3, "LC-ωPBE-D3(BJ)": 85.1, "ωB97M-V in C-PCM": 90.7}, "energy_without_thermal_terms_by_ωB97M-V_kJ_per_mol": 14.2, "centre": "Ge3", "centre's_charge": 0.23, "centre's_neighbours": [{"atoms": "Ge3–Si6", "group": "SiH₃(O), which leaves", "length_ang": 2.407, "bond_order": 0.89, "charge": 0.61}, {"atoms": "Ge3–O2", "group": "O(Si)", "length_ang": 1.901, "bond_order": 0.61, "charge": -0.93, "hydrogen_bonds_accepted": 1, "angle_from_the_leaving_atom": 113}, {"atoms": "Ge3–Si4", "group": "SiH₃", "length_ang": 2.402, "bond_order": 0.97, "charge": 0.42, "angle_from_the_leaving_atom": 114}, {"atoms": "Ge3–Si5", "group": "SiH₃", "length_ang": 2.41, "bond_order": 0.97, "charge": 0.41, "angle_from_the_leaving_atom": 113}], "other_changing_bonds": [{"atoms": "Si6–O7", "length_ang": 1.941, "bond_order": 0.33}, {"atoms": "O7–H27", "length_ang": 2.146, "bond_order": 0.03}]}, {"point": "intermediate 1", "what": "an intermediate with the bond whole", "molecules": "GeSi₄C₂H₁₅O₄⁻ + H₃O⁺ + 2 H₂O", "free_energy_at_25_C_kJ_per_mol": {"ωB97M-V": 71.6, "PBE0-D3(BJ)": 66.3, "r²SCAN-D4": 56.7, "LC-ωPBE-D3(BJ)": 76.8, "ωB97M-V in C-PCM": 77.3}, "energy_without_thermal_terms_by_ωB97M-V_kJ_per_mol": 6.0, "centre": "Ge3", "centre's_charge": 0.22, "centre's_neighbours": [{"atoms": "Ge3–Si6", "group": "SiH₃(O), which leaves", "length_ang": 2.415, "bond_order": 0.86, "charge": 0.62}, {"atoms": "Ge3–O2", "group": "O(Si)", "length_ang": 1.899, "bond_order": 0.61, "charge": -0.94, "hydrogen_bonds_accepted": 1, "angle_from_the_leaving_atom": 119}, {"atoms": "Ge3–Si4", "group": "SiH₃", "length_ang": 2.412, "bond_order": 0.97, "charge": 0.4, "angle_from_the_leaving_atom": 109}, {"atoms": "Ge3–Si5", "group": "SiH₃", "length_ang": 2.404, "bond_order": 0.97, "charge": 0.42, "angle_from_the_leaving_atom": 111}], "imaginary_modes_counted_as_real_per_cm": ["7i"]}, {"point": "saddle 2", "what": "Between the two ends of its descents, Ge3–O7 forms, Ge3–Si6 breaks, O7–O8 breaks and H34 moves from O13 to O11.", "unstable_mode_per_cm": "419i", "that_mode_mostly_changes": ["O7–O8", "Ge3–O7"], "free_energy_at_25_C_kJ_per_mol": {"ωB97M-V": 84.4, "PBE0-D3(BJ)": 71.9, "r²SCAN-D4": 46.9, "LC-ωPBE-D3(BJ)": 100.8, "ωB97M-V in C-PCM": 90.5}, "energy_without_thermal_terms_by_ωB97M-V_kJ_per_mol": 22.5, "centre": "Ge3", "centre's_charge": 0.21, "centre's_neighbours": [{"atoms": "Ge3–Si6", "group": "SiH₃(O), which leaves", "length_ang": 2.478, "bond_order": 0.72, "charge": 0.7}, {"atoms": "Ge3–O2", "group": "O(Si)", "length_ang": 1.903, "bond_order": 0.6, "charge": -0.94, "hydrogen_bonds_accepted": 1, "angle_from_the_leaving_atom": 124}, {"atoms": "Ge3–Si4", "group": "SiH₃", "length_ang": 2.414, "bond_order": 0.97, "charge": 0.4, "angle_from_the_leaving_atom": 108}, {"atoms": "Ge3–Si5", "group": "SiH₃", "length_ang": 2.407, "bond_order": 0.96, "charge": 0.42, "angle_from_the_leaving_atom": 109}, {"atoms": "Ge3–O7", "group": "O(O)(Si)", "length_ang": 2.711, "bond_order": 0.13, "charge": -0.54, "hydrogen_bonds_accepted": 1, "angle_from_the_leaving_atom": 40}], "other_changing_bonds": [{"atoms": "Si6–O7", "length_ang": 1.805, "bond_order": 0.44}, {"atoms": "O7–O8", "length_ang": 1.576, "bond_order": 0.81}]}, {"point": "the products' complex", "molecules": "GeSi₄H₁₂O₂ + C₂H₄O₂ + 3 H₂O", "free_energy_at_25_C_kJ_per_mol": {"ωB97M-V": -433.6, "PBE0-D3(BJ)": -401.8, "r²SCAN-D4": -411.9, "LC-ωPBE-D3(BJ)": -424.8, "ωB97M-V in C-PCM": -434.8}, "energy_without_thermal_terms_by_ωB97M-V_kJ_per_mol": -500.9, "centre": "Ge3", "centre's_charge": 0.83, "centre's_neighbours": [{"atoms": "Ge3–Si6", "group": "SiH₃(O), which leaves", "length_ang": 3.173, "bond_order": 0, "charge": 1.01}, {"atoms": "Ge3–O2", "group": "O(Si)", "length_ang": 1.825, "bond_order": 0.68, "charge": -0.97, "hydrogen_bonds_accepted": 0}, {"atoms": "Ge3–Si4", "group": "SiH₃", "length_ang": 2.386, "bond_order": 0.94, "charge": 0.45}, {"atoms": "Ge3–Si5", "group": "SiH₃", "length_ang": 2.391, "bond_order": 0.93, "charge": 0.44}, {"atoms": "Ge3–O7", "group": "O(Si)", "length_ang": 1.877, "bond_order": 0.6, "charge": -0.96, "hydrogen_bonds_accepted": 1}]}], "barrier": {"at_25_C_kJ_per_mol": {"ωB97M-V": 84.4, "PBE0-D3(BJ)": 78.4, "r²SCAN-D4": 71.3, "LC-ωPBE-D3(BJ)": 100.8, "ωB97M-V in C-PCM": 90.7}, "range_over_the_methods_kJ_per_mol": 29.5, "that_range_as_percent_of_ωB97M-V's_barrier": 35, "by_ωB97M-V_it_runs": "from the separate reactants to saddle 2", "its_parts_by_ωB97M-V_kJ_per_mol": {"energy_in_a_vacuum": 19.4, "the_continuum": 3.1, "zero_point_energy": 3.5, "thermal_enthalpy": -2.4, "minus_T_times_entropy": 60.7}, "the_same_rise_by_the_structures'_B3LYP-D4_kJ_per_mol": 72.6}, "rates": [{"celsius": 25, "barrier_by_ωB97M-V_kJ_per_mol": 84.4, "log10_of_the_rate_per_second_with_1_mol_per_L_of_etchant": {"ωB97M-V": -2.0, "PBE0-D3(BJ)": -0.9, "r²SCAN-D4": 0.3, "LC-ωPBE-D3(BJ)": -4.9, "ωB97M-V in C-PCM": -3.1}, "log10_of_the_dilute_rate_constant_from_the_separate_reactants_by_ωB97M-V_L_per_mol_s": -2.0}, {"celsius": 80, "barrier_by_ωB97M-V_kJ_per_mol": 95.6, "log10_of_the_rate_per_second_with_1_mol_per_L_of_etchant": {"ωB97M-V": -1.3, "PBE0-D3(BJ)": -0.5, "r²SCAN-D4": 0.6, "LC-ωPBE-D3(BJ)": -3.7, "ωB97M-V in C-PCM": -2.3}}], "another_path": {"mechanism": "oxidation in one step", "points": ["the reactants' complex", {"point": "saddle 3", "what": "Between the two ends of its descents, Ge3–O7 forms, Si6–O7 forms, Ge3–Si6 breaks, O7–O8 breaks and H27 moves from O7 to O14.", "unstable_mode_per_cm": "473i", "that_mode_mostly_changes": ["O7–O8", "Ge3–O7"], "free_energy_at_25_C_kJ_per_mol": {"ωB97M-V": 96.0, "PBE0-D3(BJ)": 81.4, "r²SCAN-D4": 53.5, "LC-ωPBE-D3(BJ)": 114.9, "ωB97M-V in C-PCM": 112.9}, "energy_without_thermal_terms_by_ωB97M-V_kJ_per_mol": 30.4, "centre": "Ge3", "centre's_charge": 0.23, "centre's_neighbours": [{"atoms": "Ge3–Si6", "group": "SiH₃(O), which leaves", "length_ang": 2.47, "bond_order": 0.73, "charge": 0.69}, {"atoms": "Ge3–O2", "group": "O(Si)", "length_ang": 1.885, "bond_order": 0.62, "charge": -0.95, "hydrogen_bonds_accepted": 1, "angle_from_the_leaving_atom": 128}, {"atoms": "Ge3–Si4", "group": "SiH₃", "length_ang": 2.406, "bond_order": 0.97, "charge": 0.43, "angle_from_the_leaving_atom": 110}, {"atoms": "Ge3–Si5", "group": "SiH₃", "length_ang": 2.419, "bond_order": 0.96, "charge": 0.41, "angle_from_the_leaving_atom": 103}, {"atoms": "Ge3–O7", "group": "O(O)(Si)", "length_ang": 2.765, "bond_order": 0.13, "charge": -0.53, "hydrogen_bonds_accepted": 1, "angle_from_the_leaving_atom": 40}], "other_changing_bonds": [{"atoms": "Si6–O7", "length_ang": 1.801, "bond_order": 0.44}, {"atoms": "O7–O8", "length_ang": 1.6, "bond_order": 0.79}]}, "the products' complex"], "barrier_at_25_C_kJ_per_mol": {"ωB97M-V": 96.0, "PBE0-D3(BJ)": 81.4, "r²SCAN-D4": 53.5, "LC-ωPBE-D3(BJ)": 114.9, "ωB97M-V in C-PCM": 112.9}}, "net_reaction": {"about": "That bond's reaction with the neutral reagent, between separate molecules in the continuum with no explicit water, each at 1 mol/L but for water, which is pure. The path's own products may differ from these, as by taking up water. Against eight measured equilibria, ωB97M-V's net reactions are 28 kJ/mol (109%) too favourable for the four in which HF replaces a borate's OH, and 6 (47%) off on average for the rest.", "smiles": "CC(=O)OO + [SiH3][O][Ge]([SiH3])([SiH3])[SiH3] >> CC(=O)O + [SiH3][O][Ge]([SiH3])([SiH3])[O][SiH3]", "free_energy_at_25_C_kJ_per_mol": {"ωB97M-V": -442.3, "PBE0-D3(BJ)": -416.9, "r²SCAN-D4": -422.7, "LC-ωPBE-D3(BJ)": -435.6, "CCSD(T)": -445.7, "ωB97M-V in C-PCM": -440.3}, "energy_without_thermal_terms_by_ωB97M-V_kJ_per_mol": -449.7}, "starts_in_the_search": 8194, "series": ["Ge–SiH₃, with SiH₃ or OSiH₃ on the centre, in which what changes is the number of OSiH₃ groups on the centre", "Ge(OSiH₃)(SiH₃)₂–SiH₃ with each etchant"], "structures_ang": {"the separate cluster": ["Si 0.336 2.557 1.020", "O -0.371 1.078 1.018", "Ge -0.177 -0.430 -0.033", "Si -1.514 -2.044 1.130", "Si -1.039 0.169 -2.195", "Si 2.171 -0.946 -0.047", "H 1.813 2.440 1.153", "H 0.043 3.295 -0.238", "H -0.200 3.324 2.171", "H -2.918 -1.567 1.206", "H -0.985 -2.236 2.505", "H -1.470 -3.336 0.399", "H -0.219 1.256 -2.787", "H -0.996 -1.019 -3.085", "H -2.444 0.635 -2.061", "H 2.930 0.129 -0.736", "H 2.665 -1.077 1.348", "H 2.375 -2.229 -0.767"], "the reactants' complex": ["Si -0.700 0.505 -1.955", "O 0.319 0.365 -0.665", "Ge 1.575 1.551 0.028", "Si 3.525 1.109 -1.304", "Si 0.702 3.771 -0.286", "Si 1.872 0.945 2.332", "O -0.927 -2.349 1.896", "O -1.104 -0.968 2.219", "C -2.032 -0.350 1.457", "C -2.190 1.080 1.873", "O -2.631 -0.894 0.551", "O -0.197 -3.855 -1.787", "O -2.643 -3.426 -0.649", "O 0.926 -2.211 0.095", "H -1.809 1.442 -1.644", "H 0.032 1.029 -3.137", "H -1.240 -0.838 -2.263", "H 3.945 -0.303 -1.112", "H 4.629 2.013 -0.892", "H 3.210 1.334 -2.737", "H 0.336 3.969 -1.711", "H -0.497 3.983 0.563", "H 1.761 4.739 0.095", "H 3.112 1.627 2.787", "H 2.044 -0.522 2.459", "H 0.734 1.402 3.164", "H -0.175 -2.317 1.201", "H -1.816 1.256 2.888", "H -3.249 1.357 1.791", "H -1.614 1.701 1.170", "H -0.178 -3.446 -2.665", "H -2.582 -2.569 -0.171", "H -1.122 -3.715 -1.459", "H -3.377 -3.313 -1.271", "H 0.598 -2.803 -0.627", "H 0.763 -1.296 -0.232"], "saddle 1": ["Si -0.358 1.022 -1.943", "O 0.579 0.304 -0.786", "Ge 1.784 1.078 0.464", "Si 3.824 1.006 -0.801", "Si 1.032 3.351 0.740", "Si 1.878 -0.132 2.543", "O 0.221 -1.078 2.184", "O -0.872 -0.139 2.126", "C -1.895 -0.575 1.400", "C -3.003 0.429 1.319", "O -1.905 -1.675 0.860", "O -0.851 -3.283 -2.257", "O -3.236 -2.310 -1.465", "O 0.517 -2.206 -0.436", "H -1.137 2.133 -1.344", "H 0.483 1.569 -3.038", "H -1.275 -0.009 -2.482", "H 4.283 -0.400 -0.949", "H 4.895 1.787 -0.129", "H 3.604 1.572 -2.159", "H 1.040 4.116 -0.534", "H -0.343 3.375 1.303", "H 1.954 4.014 1.699", "H 3.262 0.538 2.760", "H 2.381 -1.540 2.596", "H 1.228 0.508 3.724", "H -0.054 -2.196 0.373", "H -2.786 1.328 1.909", "H -3.932 -0.043 1.672", "H -3.141 0.702 0.262", "H -0.600 -2.942 -3.130", "H -3.479 -1.497 -1.934", "H -1.770 -2.938 -2.085", "H -2.887 -2.008 -0.595", "H -0.032 -2.661 -1.206", "H 0.593 -1.201 -0.658"], "intermediate 1": ["Si 1.821 0.192 -2.743", "O 0.888 0.597 -1.438", "Ge 1.459 1.319 0.223", "Si 3.707 0.495 0.515", "Si 1.473 3.670 -0.280", "Si 0.169 0.856 2.212", "O -0.713 -0.432 1.109", "O -1.785 -1.092 1.840", "C -2.992 -0.834 1.340", "C -4.080 -1.467 2.153", "O -3.184 -0.161 0.335", "O -1.169 -2.425 -2.228", "O -1.593 0.020 -1.734", "O 0.487 -2.557 -0.107", "H 2.793 -0.866 -2.368", "H 0.916 -0.308 -3.803", "H 2.576 1.372 -3.235", "H 3.701 -0.990 0.568", "H 4.228 1.020 1.805", "H 4.620 0.927 -0.577", "H 2.203 4.437 0.762", "H 2.136 3.899 -1.591", "H 0.080 4.184 -0.362", "H 1.077 1.965 2.816", "H 0.565 -0.206 3.182", "H -1.128 1.532 2.498", "H 0.129 -1.761 0.362", "H -4.688 -2.100 1.491", "H -4.726 -0.664 2.543", "H -3.681 -2.060 2.985", "H -1.925 -3.014 -2.074", "H -1.507 -0.988 -1.983", "H -0.630 0.321 -1.559", "H -2.095 0.038 -0.859", "H -0.536 -2.591 -1.475", "H 1.403 -2.329 -0.327"], "saddle 2": ["Si 1.810 0.243 -2.821", "O 0.877 0.588 -1.500", "Ge 1.420 1.261 0.195", "Si 3.674 0.440 0.472", "Si 1.392 3.624 -0.263", "Si 0.207 0.840 2.314", "O -0.622 -0.251 1.141", "O -1.795 -1.068 1.805", "C -2.970 -0.775 1.286", "C -4.100 -1.444 2.019", "O -3.142 -0.035 0.319", "O -1.171 -2.519 -2.055", "O -1.587 -0.039 -1.769", "O 0.539 -2.507 0.028", "H 2.830 -0.780 -2.476", "H 0.912 -0.279 -3.878", "H 2.507 1.460 -3.306", "H 3.671 -1.046 0.450", "H 4.186 0.900 1.789", "H 4.591 0.927 -0.592", "H 1.967 4.405 0.862", "H 2.178 3.913 -1.492", "H -0.008 4.070 -0.489", "H 1.262 1.878 2.760", "H 0.569 -0.224 3.296", "H -1.010 1.606 2.712", "H 0.216 -1.675 0.447", "H -4.757 -1.933 1.285", "H -4.680 -0.658 2.529", "H -3.742 -2.170 2.759", "H -1.928 -3.084 -1.835", "H -1.499 -1.064 -1.927", "H -0.624 0.280 -1.615", "H -2.096 0.060 -0.902", "H -0.523 -2.629 -1.306", "H 1.449 -2.313 -0.243"], "the products' complex": ["Si 0.958 -0.365 4.044", "O 0.438 0.525 2.775", "Ge 0.150 0.335 0.983", "Si -2.171 -0.092 0.630", "Si 2.052 -0.670 -0.061", "Si 0.854 3.359 1.636", "O 0.349 2.164 0.613", "O -0.299 0.400 -1.866", "C -0.280 1.453 -2.508", "C -0.519 1.534 -3.984", "O -0.049 2.611 -1.923", "O -0.765 -2.133 -2.788", "O -0.091 -2.351 1.656", "O -0.705 -3.776 -0.593", "H -0.084 -1.317 4.509", "H 1.266 0.572 5.154", "H 2.186 -1.134 3.716", "H -2.808 1.123 0.063", "H -2.797 -0.398 1.942", "H -2.369 -1.234 -0.289", "H 2.722 0.352 -0.904", "H 1.645 -1.822 -0.895", "H 3.000 -1.129 0.985", "H 2.187 3.058 2.216", "H 0.954 4.595 0.820", "H -0.113 3.591 2.737", "H 0.104 2.475 -0.929", "H -1.418 2.144 -4.169", "H -0.651 0.533 -4.409", "H 0.329 2.045 -4.465", "H -1.646 -2.143 -3.192", "H -0.622 -1.196 -2.512", "H -0.322 -2.887 0.856", "H -0.742 -2.605 2.326", "H -0.725 -3.184 -1.388", "H -0.020 -4.433 -0.787"], "saddle 3": ["Si 0.270 0.501 -2.708", "O 1.252 -0.168 -1.568", "Ge 1.921 0.572 0.032", "Si 3.875 -0.779 0.414", "Si 2.617 2.807 -0.576", "Si 0.719 0.925 2.161", "O -0.586 0.215 1.142", "O -1.986 0.169 1.914", "C -2.999 0.543 1.153", "C -4.299 0.542 1.917", "O -2.911 0.835 -0.033", "O 0.983 -2.835 -1.332", "O -2.866 -1.672 -1.346", "O -0.915 -2.213 0.238", "H -0.703 -0.524 -3.160", "H -0.461 1.667 -2.150", "H 1.061 0.956 -3.881", "H 4.866 -0.576 -0.676", "H 3.509 -2.220 0.451", "H 4.506 -0.410 1.706", "H 4.061 3.029 -0.299", "H 2.386 3.006 -2.032", "H 1.834 3.827 0.169", "H 2.149 1.473 2.425", "H 0.682 -0.079 3.261", "H -0.022 2.176 2.488", "H -0.677 -1.298 0.605", "H -4.163 0.307 2.979", "H -4.965 -0.201 1.452", "H -4.764 1.534 1.806", "H 1.227 -1.890 -1.511", "H 1.760 -3.237 -0.913", "H -2.552 -1.668 -2.265", "H -2.983 -0.727 -1.113", "H -1.702 -2.054 -0.405", "H -0.124 -2.533 -0.345"]}, "run_times": ["search by a learned potential (OrbMol-v2) plus a model of solvation (36 atoms): 1,447 s on 32 vCPUs (AMD EPYC).", "convergence of saddles, with the descents to their ends, by B3LYP-D4 in C-PCM water, in PySCF, 3 runs (36 atoms): 1,510 to 2,049 s each on 16 vCPUs (AMD EPYC).", "relaxation of the lowest candidates by B3LYP-D4 in C-PCM water, in PySCF, 3 runs (36 atoms): 627 to 1,424 s each on 16 vCPUs (AMD EPYC).", "vibrations by B3LYP-D4 in C-PCM water, in PySCF, 6 runs (36 atoms): 1,406 to 2,359 s each on 32 vCPUs (AMD EPYC).", "search by a learned potential (OrbMol-v2) plus a model of solvation, 3 runs (18 to 19 atoms): 31 to 634 s each on 16 vCPUs (AMD EPYC).", "relaxation of the lowest candidates by B3LYP-D4 in C-PCM water, in PySCF, 2 runs (18 to 19 atoms): 111 to 335 s each on 8 vCPUs (AMD EPYC).", "vibrations by B3LYP-D4 in C-PCM water, in PySCF, 3 runs (18 to 19 atoms): 214 to 333 s each on 16 vCPUs (AMD EPYC).", "relaxation of the lowest candidates by B3LYP-D4 in C-PCM water, in PySCF, 3 runs (8 to 18 atoms): 30 to 246 s each on 4 vCPUs (AMD EPYC).", "search by a learned potential (OrbMol-v2) plus a model of solvation, 2 runs (8 to 9 atoms): 22 to 279 s each on 4 vCPUs (AMD EPYC).", "vibrations by B3LYP-D4 in C-PCM water, in PySCF, 2 runs (8 to 9 atoms): 50 to 58 s each on 4 vCPUs (AMD EPYC).", "def2-TZVPD single points in PySCF, in four functionals in SMD water, and in ωB97M-V also in C-PCM and a vacuum, 6 runs (36 atoms): 1,069 to 1,665 s each on 8 vCPUs (AMD EPYC, Intel Xeon).", "def2-TZVPD single points in PySCF, in four functionals in SMD water, and in ωB97M-V also in C-PCM and a vacuum, 5 runs (8 to 19 atoms): 44 to 340 s each on 4 vCPUs (AMD EPYC)."]}